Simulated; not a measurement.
{"material": "amorphous In₇₁Sn₁₈Al₁₁ oxide", "nominal_atomic_percent": {"Al": 4.25, "In": 27.41, "O": 61.39, "Sn": 6.95}, "how_its_cells_were_made": "The learned potential PET-MAD-S 1.6 cooled 6 melts of about 101 atoms (starting temperature 3200 to 3600 K) at 72 to 220 K/ps, with its pressure corrected to DFT's, to 45% of their starting temperature, and then to 300 K in a few ps. VASP, in r²SCAN+rVV10 without spin, then relaxed each glass's atoms and volume at 0 K. Springs kept the hot anions from pairing. So fast a quench leaves more disorder than a real glass has, and the composition may really crystallise or unmix.", "cell": "Number 1 of 6. One cell's values scatter about the glass's.", "atoms_in_the_cell": {"Al": 4, "In": 28, "O": 62, "Sn": 7}, "structure": {"method": "A learned potential's quench, last relaxed in r²SCAN+rVV10 by our DFT code.", "cubic_cell_side_angstrom": 10.971, "positions_angstrom": {"Al": [[6.87, 0.87, 1.94], [9.61, 0.11, 1.91], [4.94, 9.85, 3.5], [6.95, 9.87, 10.44]], "In": [[7.57, 2.08, 7.54], [2.48, 7.63, 5.53], [9.29, 5.88, 10.48], [1.02, 1.09, 10.72], [3.88, 1.77, 2.27], [6.24, 7.29, 4.64], [7.78, 10.11, 4.82], [6.65, 4.5, 1.94], [1.89, 10.63, 7.79], [7.61, 7.99, 7.88], [4.75, 1.4, 9.31], [3.91, 4.67, 4.16], [0.16, 8.91, 0.15], [10.15, 7.53, 4.93], [9.69, 10.52, 8.0], [9.69, 4.66, 2.35], [1.69, 9.68, 2.94], [4.88, 9.58, 6.73], [3.99, 3.88, 0.15], [1.52, 6.07, 2.06], [10.76, 2.81, 7.84], [3.75, 7.29, 8.78], [6.36, 4.86, 9.14], [1.15, 4.7, 10.08], [0.05, 6.81, 8.02], [8.82, 2.08, 4.56], [0.57, 4.5, 5.2], [4.7, 7.11, 1.34]], "O": [[3.54, 0.25, 6.63], [5.31, 10.49, 10.24], [6.68, 2.7, 9.59], [8.23, 6.49, 5.48], [4.44, 1.91, 0.32], [8.99, 8.7, 3.77], [3.6, 8.02, 10.72], [7.37, 4.16, 7.46], [3.88, 9.23, 2.14], [9.38, 9.48, 1.2], [1.02, 8.04, 1.8], [2.1, 5.9, 8.53], [10.94, 5.81, 3.64], [10.37, 4.89, 8.81], [6.68, 8.49, 0.54], [1.98, 3.63, 3.84], [8.04, 4.15, 3.59], [5.59, 5.27, 0.19], [7.73, 6.44, 9.22], [3.0, 5.67, 5.75], [4.78, 5.64, 8.03], [10.37, 2.86, 3.4], [9.71, 8.43, 7.2], [8.53, 4.15, 0.4], [5.34, 0.34, 2.47], [6.4, 6.59, 2.55], [6.85, 2.51, 5.4], [8.24, 0.52, 3.08], [3.86, 3.32, 8.98], [0.26, 10.29, 9.52], [9.61, 3.51, 5.99], [6.54, 9.06, 3.31], [2.71, 5.41, 0.34], [9.98, 1.38, 0.71], [7.97, 9.76, 9.02], [2.68, 0.67, 3.61], [0.06, 0.18, 2.96], [2.67, 8.64, 7.44], [5.75, 5.34, 5.01], [6.84, 8.76, 6.1], [4.1, 3.26, 5.89], [8.62, 0.53, 6.14], [7.1, 2.5, 1.55], [3.41, 6.38, 2.92], [5.47, 8.4, 8.3], [0.26, 0.74, 7.18], [5.85, 0.93, 7.58], [2.9, 0.22, 9.57], [8.95, 6.54, 1.5], [4.32, 8.58, 4.83], [1.79, 10.4, 0.87], [1.45, 3.61, 6.86], [1.04, 8.77, 4.67], [7.56, 0.29, 0.41], [10.8, 7.27, 9.98], [0.51, 6.46, 6.1], [0.13, 4.99, 0.89], [5.6, 10.88, 4.94], [4.69, 3.68, 2.49], [9.14, 1.71, 8.89], [1.0, 2.72, 9.55], [1.93, 2.26, 1.34]], "Sn": [[1.11, 1.93, 3.12], [8.29, 2.21, 10.79], [4.95, 1.53, 5.87], [7.56, 4.61, 5.55], [3.22, 4.45, 7.4], [3.63, 9.96, 0.16], [7.96, 8.14, 2.03]]}}, "density": {"method": "The volume that VASP's r²SCAN+rVV10 gave after the learned potential's quench.", "known_error": "It was 4% from the measured density (root mean square) in 45 oxide glasses and dense films.", "g_per_cm3": 6.47}, "thermal_conductivity": {"method": "Calculated by the harmonic theory of Allen and Feldman, in r²SCAN+rVV10 without spin, by our plane-wave PAW DFT code. That relaxed the cell's atoms again at its volume, to 0.003 eV/Å, and found its force constants by perturbation theory, at 500 eV and Γ. They were interpolated to 4×4×4 wavevectors, with the long-ranged forces of the Born charges. A mode's diffusivity sums its couplings to the others by the heat flux, and we gave that sum's delta function a Gaussian's standard deviation of 1 meV, which is four spacings of the lower half of the modes. The modes have Bose–Einstein statistics, and the structure is frozen at every temperature. Anharmonicity, the long free paths of sound waves, any electrons' heat and a film's interfaces are left out.", "known_error": "It usually reads low, and it failed its check on films. For about 55 bulk oxide glasses at room temperature, it gave a median 0.8 of the measured value, and 0.65 to 1.1 for eight in ten. About a quarter of those were measured as diffusivities, which we multiplied by our own heat capacities. For 19 oxide and nitride films the median was 0.8 too, but that range was 0.5 to 1.6, and it predicted the changes between one laboratory's films no better than assuming none. In–Zn and In–Ga–Zn oxides read 0.45 to 0.75, and no oxide of Hf or Zr could be checked. Other temperatures are nearly unchecked, and the cold values can be much lower still, as Si₃N₄'s was at 100 K.", "at_300_k_w_per_m_k": 0.77, "along_x_y_and_z_at_300_k_w_per_m_k": [0.786, 0.755, 0.768], "by_temperature_w_per_m_k": {"100 K": 0.435, "150 K": 0.57, "200 K": 0.663, "250 K": 0.726, "300 K": 0.77, "400 K": 0.822, "500 K": 0.851, "600 K": 0.868}}, "dielectric_response": {"method": "Perturbation theory in r²SCAN+rVV10 by our DFT code, on a shifted 2×2×2 mesh, with the ions' part from the harmonic modes at Γ. One soft mode can dominate that part in a cell.", "known_error": "These weren't themselves checked against measurements. In 356 oxide cells both constants were a median 2% above those of a method in VASP, whose static constant erred by about 25% against measured oxides. That one was 1.6 to 1.8 times too high for five of nine films with much La or Zr, and only 0.4 to 0.6 of the four highest measured constants, those of Nb₂O₅, SrTa₂O₆, LaLuO₃ and a bismuth borate.", "electronic_dielectric_constant": 4.29, "static_dielectric_constant": 15.7, "mean_born_charges_e": {"Al": 2.94, "In": 3.26, "O": -2.11, "Sn": 3.95}}, "notes_on_the_results": {"remarks": ["2 of the 6 melts showed Bragg peaks at first, and ended amorphous only when cooled again, faster."]}, "run_times": ["r²SCAN+rVV10 relaxation, perturbation theory with a field and Allen–Feldman sums in our DFT code (101 atoms): 668 s on 16 vCPUs (AMD EPYC)."]}